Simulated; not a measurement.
{"reaction": "Li(iPr-amd) → Li + iPr-amd", "what": "Loss of iPr-amd from (N,N'-diisopropylacetamidinato)lithium as a radical, in the gas", "ligands": {"iPr-amd": "N,N'-diisopropylacetamidinato"}, "about": "Each species is calculated as one uncharged molecule in vacuum, in its lowest form found, whatever its form in a real solid, liquid or vapour. Molecules are chosen to fill series, and some have never been made.", "series": ["Loss of iPr-amd from M(iPr-amd) as a radical, in the gas", "Loss of X from LiX as a radical, in the gas"], "method": {"program": "The DFT code, in Gaussian basis sets, with all electrons and scalar relativity (X2C).", "structures": "Shapes, conformers and spins were searched with the learned potential OrbMol-v2. The lowest few of each spin were then relaxed in PBE0-D3(BJ), which also gave the harmonic vibrations. That used x2c-TZVPPall on C and H, and the energies' basis on other atoms.", "energies": "Single points on those structures, each with a search for lower electronic states, in x2c-TZVPPall (quadruple zeta from K on) with added diffuse functions, and with no counterpoise correction. Open shells are unrestricted, and so is a singlet where that lowers it. Each species has the spin that is lowest in ωB97M-V, which is the main method. ωB97M(2) is a double hybrid.", "CCSD(T)": "On restricted Hartree–Fock orbitals, in x2c-TZVPPall, plus MP2's change on going to x2c-QZVPPall with added diffuse functions. Hf to Hg instead have cc-pwCVTZ-PP and cc-pwCVQZ-PP, with core potentials. The valence is correlated, with any shells just under it, and the rest is frozen. It isn't extrapolated to a complete basis.", "thermal_terms": "An ideal gas at 1 bar, of rigid rotors with PBE0-D3(BJ)'s unscaled harmonic vibrations. The entropy of modes under about 100 cm⁻¹ is damped by Grimme's formula. Only one conformer counts, so entropies and free energies of floppy molecules are rough. All the methods share these terms, and the spin–orbit shift.", "charges_and_bond_orders": "Intrinsic charges and spin populations come from the DFT code's own form of intrinsic atomic orbitals, and bond orders are Wiberg–Mayer indices in similar orbitals.", "spin_orbit_coupling": "Only degenerate radicals' first-order lowering is counted, from their PBE0 orbitals, or for a free atom from the DFT code's built-in PBE atom."}, "check_against_measurements": "This reaction counts as unchecked, as the check had too few cases like it. On 36 measured main-group bond enthalpies (nearly all to H, halogens or alkyls, and none of them to Ga or In), ωB97M-V is off by a mean of 10 kJ/mol (3.1%), and passes the marks that were set beforehand.", "check_of_the_search": "Of 139 random reactions that were searched again, with 2.5 times the effort and other random starts, 0 of 263 species and 2 of 32 saddles came out over 4 kJ/mol lower. The largest fall in a barrier was 41 kJ/mol (13%). The reaction enthalpies moved by a mean of 0.1 kJ/mol (0.04%). That leaves out 1 whose repeat hadn't ended.", "products_less_reactants": {"enthalpy_at_298_K_kJ_per_mol": {"ωB97M-V": 374.9, "PBE0-D3(BJ)": 352.6, "r²SCAN-D4": 348.9, "ωB97M(2)": 369.4, "CCSD(T)": 374.8}, "agreement": "The 5 values agree on its sign. They span 26 kJ/mol, or 7% of ωB97M-V's.", "its_parts_kJ_per_mol": {"ωB97M-V electronic energy": 380.3, "spin–orbit shift": 0.0, "PBE0-D3(BJ) zero-point energy": -9.1, "heating to 298 K": 3.8}, "PBE0-D3(BJ)_entropy_at_298_K_J_per_mol_K": 136, "ωB97M-V_Gibbs_energy_at_1_bar_kJ_per_mol": {"298 K": 334, "500 K": 307, "700 K": 279}, "D3(BJ)_dispersion's_part_of_PBE0's_value_kJ_per_mol": 6.1}, "the_broken_bond_in_PBE0-D3(BJ)": {"ligand": "iPr-amd", "binds": "by 2 of its 2 possible donor atoms", "distances_Å": {"Li–N": [1.873, 1.875]}, "sum_of_those_bonds'_orders": 0.33, "ligand's_intrinsic_charge_e": -0.83, "ligand's_Bader_charge_e": -0.91, "electronic_energy_to_part_the_unrelaxed_fragments_kJ_per_mol": 383, "their_relaxation_afterwards_kJ_per_mol": {"the rest": 0, "the ligand": -26}}, "ceilings_on_the_rate": {"method": "A rough ceiling, as no path was searched: the equilibrium constant, times the rate at which the two products would rejoin if every collision of hard spheres 5 Å across did so, and at most kT/h. A barrier to rejoining, a change of spin or the need to line up makes the real rate lower, perhaps by powers of ten. It's the forward rate alone, in the high-pressure limit, so a small molecule at a reactor's pressure can be far slower, and a surface far faster. The rates aren't checked against measurements, and an error of 10 kJ/mol changes one 8-fold at 300 °C. The methods share their entropies, whose error can be tenfold too, and isn't in the spread.", "200 °C": {"log10_of_the_rate_per_s": {"ωB97M-V": -24.1, "PBE0-D3(BJ)": -21.6, "r²SCAN-D4": -21.2, "ωB97M(2)": -23.5, "CCSD(T)": -24.1}, "spread_across_methods_in_powers_of_ten": 2.9, "in_ωB97M-V": {"set_by": "the products' parting", "ΔH_kJ_per_mol": 375, "log10_of_the_prefactor_of_exp(−ΔH/RT)_per_s": 17.4}}, "300 °C": {"log10_of_the_rate_per_s": {"ωB97M-V": -16.9, "PBE0-D3(BJ)": -14.9, "r²SCAN-D4": -14.5, "ωB97M(2)": -16.4, "CCSD(T)": -16.9}, "spread_across_methods_in_powers_of_ten": 2.4, "in_ωB97M-V": {"set_by": "the products' parting", "ΔH_kJ_per_mol": 376, "log10_of_the_prefactor_of_exp(−ΔH/RT)_per_s": 17.3}}, "400 °C": {"log10_of_the_rate_per_s": {"ωB97M-V": -11.8, "PBE0-D3(BJ)": -10.1, "r²SCAN-D4": -9.8, "ωB97M(2)": -11.4, "CCSD(T)": -11.8}, "spread_across_methods_in_powers_of_ten": 2.0, "in_ωB97M-V": {"set_by": "the products' parting", "ΔH_kJ_per_mol": 376, "log10_of_the_prefactor_of_exp(−ΔH/RT)_per_s": 17.3}}}, "species": [{"species": "Li(iPr-amd)", "name": "(N,N'-diisopropylacetamidinato)lithium", "formula": "C8H17LiN2", "spin": "singlet", "starts_relaxed": {"by the learned potential": 32, "by DFT, until clearly higher": 2}, "in_PBE0-D3(BJ)": {"bonds_to_the_centre": [{"ligand": "iPr-amd", "count": 1, "binds": "by 2 of its 2 possible donor atoms", "distances_Å": {"Li–N": [1.873, 1.875]}, "sum_of_those_bonds'_orders": 0.33, "ligand's_intrinsic_charge_e": -0.83}], "angles_degrees": {"N–Li–N": [74]}, "centre's_charge_e": {"intrinsic": 0.83, "Bader": 0.91}, "dipole_moment_D": 1.89, "highest_filled_level_eV": -4.96, "orbital_gap_eV": 4.42, "zero_point_energy_kJ_per_mol": 641.9, "entropy_at_298_K_J_per_mol_K": 470, "strongest_harmonic_infrared_bands_[cm⁻¹,km/mol]": [[1460, 118], [1563, 998], [3035, 139], [3111, 150], [3121, 148]], "atoms_Å": "Li 0.000 0.000 0.000; C 2.353 3.231 0.571; C 2.468 1.780 1.031; C 2.095 1.663 2.501; N 1.620 0.905 0.270; C 1.936 0.463 -0.942; C 3.249 0.781 -1.614; N 1.016 -0.278 -1.548; C 1.243 -0.872 -2.837; C 1.832 -2.276 -2.710; C -0.072 -0.923 -3.601; H 2.643 3.337 -0.475; H 1.317 3.567 0.665; H 2.985 3.893 1.170; H 3.525 1.484 0.949; H 2.201 0.632 2.843; H 1.054 1.964 2.648; H 2.724 2.303 3.124; H 3.080 1.442 -2.467; H 3.718 -0.126 -1.997; H 3.947 1.272 -0.941; H 1.941 -0.270 -3.436; H 2.002 -2.731 -3.690; H 1.145 -2.915 -2.149; H 2.781 -2.257 -2.171; H 0.056 -1.371 -4.589; H -0.482 0.081 -3.725; H -0.802 -1.521 -3.049"}}, {"species": "Li", "name": "lithium atom", "formula": "Li", "spin": "doublet", "⟨S²⟩_in_ωB97M-V": 0.75, "in_PBE0-D3(BJ)": {"centre's_intrinsic_spin_population": 1.0, "dipole_moment_D": 0.0, "highest_filled_level_eV": -3.81, "orbital_gap_eV": 3.04, "zero_point_energy_kJ_per_mol": 0.0, "entropy_at_298_K_J_per_mol_K": 139, "atoms_Å": "Li 0.000 0.000 0.000"}}, {"species": "iPr-amd", "name": "the neutral radical of the N,N'-diisopropylacetamidinato ligand", "formula": "C8H17N2", "smiles": "CC([N]C(C)C)=NC(C)C", "spin": "doublet", "⟨S²⟩_in_ωB97M-V": 0.785}], "run_times": ["search over shapes, conformers and spins, with the learned potential OrbMol-v2, 2 runs (27 to 28 atoms): 97 to 129 s each on 4 vCPUs (AMD EPYC).", "PBE0-D3(BJ) relaxations and vibrations, in the DFT code (28 atoms): 180 s on 16 vCPUs (AMD EPYC).", "single points in four functionals, with PBE0's charges and bond orders, in the DFT code (28 atoms): 133 s on 16 vCPUs (AMD EPYC).", "PBE0-D3(BJ) relaxations and vibrations, in the DFT code (1 atoms): 8 s on 4 vCPUs (AMD EPYC).", "single points in four functionals, with PBE0's charges and bond orders, in the DFT code (1 atoms): 13 s on 4 vCPUs (AMD EPYC).", "PBE0-D3(BJ) relaxations and vibrations, in the DFT code (27 atoms): 157 s on 8 vCPUs (AMD EPYC).", "single points in four functionals, with PBE0's charges and bond orders, in the DFT code (27 atoms): 99 s on 8 vCPUs (AMD EPYC).", "CCSD(T) in a triple-zeta basis, and MP2 in a quadruple-zeta one, in the DFT code, 2 runs (27 to 28 atoms): 36 to 72 s each on one H200.", "CCSD(T) in a triple-zeta basis, and MP2 in a quadruple-zeta one, in the DFT code (1 atoms): 5 s on 4 vCPUs (AMD EPYC).", "PBE0-D3(BJ) single points of the two unrelaxed fragments, in the DFT code (27 atoms): 18 s on 8 vCPUs (Intel Xeon)."]}